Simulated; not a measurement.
{"film": "ZrAl3", "face": "D0₂₃-ZrAl₃(110)", "precursor": "Zr(CH3)2Cp2", "co_reactants": ["Al(CH3CH(CH2)CH3)3"], "abbreviations": {"CH3CH(CH2)CH3": "isobutyl, C4H9", "CpH": "cyclopentadiene, C5H6", "Cp": "cyclopentadienyl, C5H5"}, "about": "A calculated cycle of thermal atomic layer deposition (ALD), in growth on one face of the film itself, so it says nothing of nucleation on another material. Its values are calculated, and use a measurement only where they say so. The precursor and the process may never have been tried, and volatility wasn't calculated. * marks an adsorbed species, (g) a gas and (s) a solid. Formulas show which atoms are joined, and no multiple bonds.", "caveat": "In rev-vdW-DF2's tests of this slab with Cl, CO and an adatom, a finer k-mesh than the energies' moved an energy of adsorption by up to 0.03 eV (1.9%), a wider cell (where the site was the same) by 0.01 eV (0.7%), and more held layers by 0.05 eV (3.6%), where the percentages are of those energies' mean size. The film is taken to be this form of the crystal, though it may grow in another, or be amorphous.", "series": ["Thermal ALD on D0₂₃-ZrAl₃(110) with Al(CH3CH(CH2)CH3)3, in which the metal's precursor changes", "Thermal ALD on D0₂₃-ZrAl₃(110) from Zr(CH3)2Cp2, in which the co-reactant changes", "Thermal ALD from Zr(CH3)2Cp2 and Al(CH3CH(CH2)CH3)3, in which the film or its face changes"], "conditions": "Zr(CH3)2Cp2 at 10 Pa for 2 s, then Al(CH3CH(CH2)CH3)3 at 100 Pa for 10 s, each followed by 5 s in vacuum.", "method": {"slab": "The slab was cut from the crystal at rev-vdW-DF2's lattice (a = 4.007, c = 17.296 Å), and is 8.6 Å thick, with its lowest 57% of atoms held and Al outermost. In rev-vdW-DF2 it had the lowest surface energy of 26 endings of 5 low-index faces that aren't polar, each in its smallest cell, at chemical potentials midway between those of the film's equilibria with its two neighbouring solids.", "dft": "Plane-wave PAW DFT in our DFT code. Each adsorbed fragment and each step was calculated alone on a slab about 11 to 14 Å wide. Learned potentials proposed poses and paths, and rev-vdW-DF2 gave the structures and the adsorbates' harmonic vibrations. r²SCAN+rVV10, optB88-vdW and RPBE are single points on those. optB88-vdW is close kin to rev-vdW-DF2, so their agreement shows little. RPBE has no dispersion, and can leave a molecule unbound on those structures, which acts as a false barrier to its landing, so its kinetics means little for bulky precursors.", "network": "The steps were listed by rule: the loss of each ligand, the scissions of small fragments, chosen transfers of H and of ligands, and the ways to volatile products. A step outside that list may be faster. A metal complex or silane that any of our cycles doses is taken only in the pose in which it lands, even where a step makes it on the face. Some have a form that is lower by 0.2 to about 2 eV, so such a step can be far too slow. A larger ligand breaks down only by the one or two routes that a rough search with the learned potential PET-MAD found easiest, and takes H in one order. That choice matters: for one Ru precursor, adding other cycles' carbon fragments cut the growth 7 to 600 times, and the precursor's own deposition thousands of times. The co-reactant by itself runs on all this cycle's steps, which depend on the precursor's ligands, so its own deposit, and whether growth counts as self-limited, can differ greatly between cycles on one face.", "rates": "Harmonic transition-state theory, on the adsorbates' own modes less a saddle's lowest, with those under 50 cm⁻¹ raised to that, and ideal gases with their full entropy. There's no tunnelling, and equivalent paths count once. Diffusion and a molecule's landing in its adsorbed state are assumed to have no barrier. An atom joins or leaves a solid, with no barrier, as a bare adatom. On a flat face a lone one usually lies well above the solid, so the last ligand may leave more easily at a real step or island. A metal atom can also do so with one of the face's O, as at a kink, and in a further run with one halogen. Either can give etching, which may or may not be real. Where DFT's layers of a compound film's own elements, or of Al or Zn, gather into islands, atoms also pass straight between those and the solids, which can speed etching as well as growth, though a step's values are a lone adatom's. Other atoms first have to leave theirs.", "simulation": "Our own mean-field rate equations, with 15 sites a nm² and nothing fitted to measurements, ran from the clean face for up to 100 cycles. Residues can go on building up for thousands, so even a growth that isn't marked as still changing may later fall, or stop. By-products never return, one with a metal, Si or B but no C or H leaves no faster than its vapour pressure in that functional allows (where it isn't also a reactant, and the calculated solids and 100 Pa of O2 can make it up; RPBE's is often many powers of ten above the others', and can give false etching), and the face keeps its structure. In a cycle, residues stay on top and block the face, and a solid that their chemical potentials favour is only noted. The precursor was also run by itself, on the steps that all its cycles on this face share, and once more with its metal's carbides, nitrides, oxides and phosphides free to grow and one atomic layer of the film within reach. Any carbon of its own can also become graphite, with no barrier, in a third such run, and in no other. In those three its own O, and its N except on a nitride, are crowded as its other fragments are. No other solid has a surface of its own, so the model can miss the growth of an oxide that ends a real window. The cycles ended sooner only where they repeated exactly, or were very slow to integrate. Any others are marked as still changing if their deposit varied by over 5% plus 0.005 atoms a nm² in the last 30, unless they swing. A swing's mean can depend on the time steps. The metal and each calculated compound of the film's two elements can grow, with no barrier to nucleation or to mixing, though a bare metal atom reaches a compound only through its pure solid, and one atomic layer of the earlier film can react in each cycle, or in the whole of a reactant's run by itself. Many windows rest on that depth. Bare foreign adatoms that are under 1e-20 a site name no solid, unless the face also holds islands of them, or bare carbon chains.", "crowding": "A fragment's binding weakens as in DFT's layers of it, or of one with the same two or more atoms other than H, and steeply beyond the densest, which a small cell can make too sharp for a large ligand. Any other, and NH3, is raised by the layer's spreading pressure times its van der Waals footprint, and if it's volatile by at most its binding. Any attraction in DFT's layers is left out, unless single atoms gather into islands. A gas with a calculated vapour pressure counts as volatile above 1e-4 Pa, a sharp switch that can itself start or stop the growth. Only this cycle's own layers lend their curves, so another cycle on this face may crowd the same fragment differently. A molecule that may lie on top of the layer takes almost no room, so one that evaporates slowly can pile up past a layer. A metal complex's saddle is raised as its reactants are, and any other by the mean of its two sides. There are no hydrogen bonds between unlike species, so NH3 and H2O are hindered too much. In 5678 of our rev-vdW-DF2 calculations of a fragment or a saddle in a layer of another, made after this rule was chosen, the mean rise was 0.52 eV, and 0.80 eV by this rule, whose mean error was 0.50 eV (77% of the rises' mean size). 40% of those layers were of O, CO, Cl or F, and 75% on pure metals. A full layer can jam, since a step's products need their whole size in it, which can give a false lack of growth. Growth can be very sensitive to those sizes: making one residue 7% smaller cut one cycle's a hundredfold, and giving fragments that differ only in H their own sizes, in place of one, moved some onsets by over 200 K, in several functionals alike. The model also assumes that H crowds only H, that bare metal atoms crowd only each other, that a co-reactant's own O, N, halogen, Si, B, Al or Zn species crowd only each other (but for O beside a halide or oxide precursor), and that all the rest crowd each other. In DFT's layers those groups do crowd each other. The assumption stands in for a real layer's defects and for reactions on top of it, so the groups' amounts can add up to more than a real face holds. One further run has a single group. Where a layer was calculated in two cells, and its lone fragment binds more strongly in the wider one than in the narrower, that gain is left out, as is any smaller repulsion."}, "checks_against_measurements": ["This model missed our pass mark against published processes (70% of each outcome right, and temperatures within 50 K, better than guessing their median and 75% in order). So did an earlier version, whose cases guided its changes. It ran at its own doses, on flat faces, and is fitted to no case, but wasn't built blind to any. Growth counted, self-limited or not, at any temperature that the paper tried, unless one foreign solid stayed favoured. The figures are rev-vdW-DF2's. Its new cases are too few for a pass. Of 6 processes that grew the metal, it grew it in 3, but all of those are just old cases with one more dose. In 6 that grew an oxide or a nitride, it grew no metal, but nothing else either. For 7 precursors, its temperatures of decomposition were a mean 219 K from the published ones (42% of the absolute temperature; +162 K with its sign), or 120 K (23%; +40 K) if their carbon can become graphite, against 85 K for guessing their median. Many of the published ones are only upper bounds, and one is disputed. On the old cases, which are no test of the changes, it grew the metal in 19 of the 24 that did (RPBE in 4, and rev-vdW-DF2 in 2 if every adsorbate crowds every other), and wrongly in 3 of the 11 that didn't. It was off by 78 K (16%; +58 K) in 18 lowest reported temperatures of growth, against 47 K for guessing, and by 267 K (50%; +255 K) in 8 of decomposition, or 126 K (24%; +37 K) with graphite, against 86 K. Temperatures outside 50 to 650 °C count as those ends, and without graphite 9 of the 15 precursors didn't decompose below 650 °C. Most of the processes that grew the metal burn the ligands of Ru, Rh or Ir, and none confirms the model's growth from a chloride, or of a silicide or an aluminide.", "The model also missed our pass mark on published processes for Co, Cu, Ni, Pt, W and four nitrides, with no silicide or aluminide among them. They were listed beforehand, but the model was then changed after runs on closely related cycles, and a few weren't calculated. In rev-vdW-DF2 it grew the metal in 13 of 15 that did (7 if every adsorbate crowds every other, and 4 in RPBE), though two of those were only a Cu precursor's own decomposition. The count stayed at 13 until more of nitrogen's steps were added, which made it 14, but that came after these results had been seen, so the gain is no test. It grew the metal in just 2 of 12 more that had been set aside as poorer tests. It grew a conducting nitride in 2 of 10 that did, and only from 450 °C. Of 28 that gave an oxide, another nitride or nothing, it wrongly grew the conductor in 11 (4 with that crowding), and nothing in 14. With O₂ or O₃ as the only co-reactant, all 12 processes of Co, Cu, Ni and W really gave oxides, but it gave the metal in 7. It was off by a mean 122 K (23% of the absolute temperature; +89 K with its sign) in 11 lowest reported temperatures of growth, most of all on the nitrides, against 79 K for guessing their median. In 11 temperatures of decomposition, many only bounds and none on Cu or Ni, it was off by 264 K (51%; +264 K), or 135 K (26%; +84 K) with graphite, against 66 K. Those figures count as 650 °C the 2 that didn't grow below that, and the 7 that didn't decompose (1 with graphite).", "Against the tabulated enthalpies of 26 whole reactions of 12 precursors (halides, carbonyls and RuO₄), for each molecule of precursor, the mean absolute error was 1.57 eV (47% of the mean size) in rev-vdW-DF2, 1.59 (47%) in r²SCAN+rVV10, 1.94 (57%) in optB88-vdW and 1.76 (52%) in RPBE. Every one was too far uphill in every method, so the methods' spread doesn't show this error. VASP repeated three of them in all but RPBE, and was a further 0.05 to 0.36 eV uphill (2% to 13% of the error). In rev-vdW-DF2, 93 differences between them of over 0.3 eV (5.1 on average) were 15% off, and 95% had the right sign. So rev-vdW-DF2 missed our pass mark (0.5 eV and 15%). For 3 that burn two precursors' ligands, the mean absolute error was 5.53 eV (8.9% of the mean size) in rev-vdW-DF2, 4.46 (7.1%) in r²SCAN+rVV10, 5.67 (9.1%) in optB88-vdW and 4.88 (7.8%) in RPBE. So rev-vdW-DF2 missed our pass mark (the same).", "Against 15 barriers of small molecules on Ru, Rh, Ir and NiAl, derived from measurements (three are those of functionals that match molecular beams, one of them RPBE), the mean absolute error was 0.41 eV (46% of the mean size) in rev-vdW-DF2, 0.50 (55%) in r²SCAN+rVV10, 0.35 (39%) in optB88-vdW and 0.16 (18%) in RPBE. On average rev-vdW-DF2 put the 7 from the gas 0.56 eV (77%) too low, the 5 splittings on the surface 0.29 eV (31%) too low and the 3 recombinations 0.28 eV (22%) too high. In rev-vdW-DF2, 29 differences between them of over 0.2 eV (0.87 on average) were 58% off, and 86% had the right sign. So rev-vdW-DF2 missed our pass mark (0.2 eV and 25%, with differences under 50% off and 85% right in sign). RPBE met it. Trends between faces are barely tested. No measured case had a halogen, a precursor or a large ligand, or was on Mo or a silicide.", "Against 9 binding energies of H, O and small molecules on Ru, Rh and Ir, derived from measurements, the mean absolute error was 0.33 eV (29% of the mean size) in rev-vdW-DF2, 0.49 (43%) in r²SCAN+rVV10, 0.33 (29%) in optB88-vdW and 0.29 (25%) in RPBE. In rev-vdW-DF2, all of them were too strong. RPBE's error is mostly that of NH₃ and two alkanes, which it binds too weakly or not at all. In rev-vdW-DF2, 7 differences between them of over 0.2 eV (0.61 on average) were 25% off, and 100% had the right sign. So rev-vdW-DF2 missed our pass mark (0.2 eV and 25%, with differences under 50% off and 85% right in sign). Trends between faces are barely tested. No measured case had a halogen, a precursor or a large ligand, or was on Mo or a compound."], "this_network": {"fragments": 74, "steps": {"with a saddle": 94, "with no saddle on their lowest proposed path": 9, "with an estimated top": 3}, "layers": 12}, "how_steps_are_given": "Each functional's list is the reaction energy and the barrier (electronic, in eV), and log10 of the rate constant per second at 200, 300 and 400 °C. All are for the bare face, and count from reactants that lie apart, so crowding changes them. A rate is the constant times each reactant's coverage, and a landing's is for one site at its dose's pressure. The bonds and the prefactor are rev-vdW-DF2's, and the prefactor goes with the electronic barrier at 300 °C. The lists of fastest steps rank only scissions, chosen transfers and desorption, and not additions or most other reverse steps, which may be faster.", "cycle": {"simulation": "rev-vdW-DF2's at 400 °C", "outcome": "the cycles deposit an excess of the co-reactant's metal; the co-reactant by itself, from the clean face, goes on depositing its own metal", "route": "A closed route for one unit of film, which doesn't run at any useful rate. It's pieced together from the commonest steps in any of that simulation's cycles, with a preference for taking up a co-reactant and for ordinary by-products.", "net": {"reaction": "4 Al(CH3CH(CH2)CH3)3(g) + Zr(CH3)2Cp2(g) → ZrAl3(s) + AlCp(g) + 4/3 CH3CH(CH3)CH3(g) + 32/3 CH3C(CH2)CH3(g) + 7/3 CH3CCH(g) + 11/2 H2(g)", "electronic energy, and free energy at 200, 300 and 400 °C with each gas at 1 bar, in eV": {"rev-vdW-DF2": [11.57, -1.38, -3.72, -6.06], "r²SCAN+rVV10": [13.14, 0.18, -2.16, -4.49], "optB88-vdW": [12.11, -0.84, -3.18, -5.52], "RPBE": [8.06, -4.89, -7.23, -9.57]}, "agreement": "The functionals agree on the sign at 300 °C, where they differ by up to 5.07 eV, or 124% of its mean size."}, "doses": [{"dose": "Zr(CH3)2Cp2", "sum": "Zr(CH3)2Cp2(g) + 4 Al* → ZrAl3(s) + AlCp(g) + 7/3 CCC* + 11/2 H2(g)", "steps": [{"step": "Zr(CH3)2Cp2(g) → Zr(CH3)2Cp2*", "rev-vdW-DF2": [-0.76, 0.0, 3.7, 3.7, 3.6], "r²SCAN+rVV10": [-0.85, 0.0, 3.7, 3.7, 3.6], "optB88-vdW": [-0.83, 0.0, 3.7, 3.7, 3.6], "RPBE": [0.2, 0.2, -4.5, -3.9, -3.4]}, {"step": "Zr(CH3)2Cp2* → Zr(CH3)Cp2* + CH3*", "rev-vdW-DF2": [-0.8, 0.63, 7.1, 8.2, 9.0], "r²SCAN+rVV10": [-0.68, 0.6, 7.4, 8.5, 9.2], "optB88-vdW": [-0.77, 0.6, 7.4, 8.5, 9.2], "RPBE": [-0.49, 0.52, 8.3, 9.2, 9.8], "bonds_at_the_saddle": "Zr–C 3.63 Å", "log10_prefactor": 13.7}, {"step": "Zr(CH3)Cp2* → ZrCp2* + CH3*", "rev-vdW-DF2": [-0.02, 0.48, 7.8, 8.7, 9.3], "r²SCAN+rVV10": [-0.01, 0.54, 7.2, 8.2, 8.9], "optB88-vdW": [0.05, 0.45, 8.1, 9.0, 9.5], "RPBE": [0.08, 0.44, 8.3, 9.1, 9.6], "bonds_at_the_saddle": "Zr–C 3.12 Å", "log10_prefactor": 12.9}, {"step": "ZrCp2* → Zr(Cp)* + (Cp)*", "rev-vdW-DF2": [-0.43, 0.32, 9.6, 10.2, 10.7], "r²SCAN+rVV10": [-0.42, 0.37, 9.1, 9.8, 10.3], "optB88-vdW": [-0.47, 0.26, 10.3, 10.8, 11.1], "RPBE": [-0.78, 0.04, 12.6, 12.7, 12.7], "bonds_at_the_saddle": "Zr–C 4.22 Å", "log10_prefactor": 13.0}, {"step": "Zr(Cp)* → Zr(cyclo[CCHCHCHCH])* + H*", "rev-vdW-DF2": [0.56, 1.76, -4.6, -1.7, 0.4], "r²SCAN+rVV10": [0.59, 1.84, -5.6, -2.5, -0.3], "optB88-vdW": [0.58, 1.83, -5.4, -2.3, -0.1], "RPBE": [0.76, 1.98, -7.0, -3.6, -1.2], "bonds_at_the_saddle": "C–H 1.61 Å", "log10_prefactor": 13.8}, {"step": "Zr(cyclo[CCHCHCHCH])* → Zr* + cyclo[CCHCHCHCH]*", "rev-vdW-DF2": [1.69, 2.29, -10.9, -6.7, -3.7], "r²SCAN+rVV10": [1.77, 2.48, -12.9, -8.3, -5.1], "optB88-vdW": [1.63, 2.25, -10.5, -6.3, -3.4], "RPBE": [1.57, 2.3, -10.9, -6.7, -3.8], "bonds_at_the_saddle": "Zr–C 3.70 Å", "log10_prefactor": 13.5}, {"step": "Al* + (Cp)* → Al(Cp)*", "rev-vdW-DF2": [0.04, 0.65, 5.8, 7.0, 7.8], "r²SCAN+rVV10": [-0.01, 0.72, 5.1, 6.4, 7.3], "optB88-vdW": [0.07, 0.67, 5.6, 6.8, 7.7], "RPBE": [-0.08, 0.67, 5.6, 6.8, 7.7], "bonds_at_the_saddle": "Al–C 2.47 Å", "log10_prefactor": 12.7}, {"step": "Al(Cp)* → AlCp(g)", "rev-vdW-DF2": [1.79, 1.79, -2.1, 1.0, 3.2], "r²SCAN+rVV10": [2.12, 2.12, -5.6, -1.9, 0.7], "optB88-vdW": [1.7, 1.7, -1.2, 1.8, 3.8], "RPBE": [1.19, 1.19, 4.3, 6.3, 7.7], "log10_prefactor": 16.7}, {"step": "cyclo[CCHCHCHCH]* → cyclo[CCCHCHCH]* + H*", "rev-vdW-DF2": [-0.02, 0.97, 3.9, 5.4, 6.5], "r²SCAN+rVV10": [-0.03, 0.94, 4.2, 5.6, 6.7], "optB88-vdW": [0.04, 1.06, 2.9, 4.6, 5.8], "RPBE": [0.32, 1.26, 0.8, 2.8, 4.3], "bonds_at_the_saddle": "C–H 1.59 Å", "log10_prefactor": 14.0}, {"step": "cyclo[CCCHCHCH]* → CCHCHCHC*", "rev-vdW-DF2": [0.64, 0.98, 3.2, 5.0, 6.3], "r²SCAN+rVV10": [0.59, 1.03, 2.6, 4.5, 5.9], "optB88-vdW": [0.51, 0.91, 3.9, 5.6, 6.8], "RPBE": [0.65, 0.95, 3.5, 5.3, 6.5], "bonds_at_the_saddle": "C–C 2.25 Å", "log10_prefactor": 13.6}, {"step": "CCHCHCHC* → CCHCHCC* + H*", "rev-vdW-DF2": [0.2, 1.01, 3.7, 5.4, 6.5], "r²SCAN+rVV10": [0.18, 1.13, 2.4, 4.3, 5.6], "optB88-vdW": [0.2, 1.05, 3.3, 5.0, 6.2], "RPBE": [0.32, 1.18, 1.9, 3.8, 5.2], "bonds_at_the_saddle": "C–H 1.52 Å", "log10_prefactor": 14.2}, {"step": "CCHCHCC* → CHCHC* + C2*", "rev-vdW-DF2": [0.45, 1.45, -2.4, 0.2, 2.0], "r²SCAN+rVV10": [0.57, 1.63, -4.2, -1.3, 0.7], "optB88-vdW": [0.47, 1.5, -3.0, -0.3, 1.6], "RPBE": [0.48, 1.58, -3.7, -0.9, 1.1], "bonds_at_the_saddle": "C–C 2.10 Å", "log10_prefactor": 13.0}, {"step": "CHCHC* → CHC* + CH*", "rev-vdW-DF2": [0.54, 1.36, -0.5, 1.9, 3.6], "r²SCAN+rVV10": [0.48, 1.34, -0.3, 2.0, 3.7], "optB88-vdW": [0.48, 1.32, -0.2, 2.2, 3.9], "RPBE": [0.64, 1.45, -1.5, 1.1, 2.9], "bonds_at_the_saddle": "C–C 2.09 Å", "log10_prefactor": 13.8}, {"step": "CH3* → CH2* + H*", "times": "2", "rev-vdW-DF2": [-0.19, 1.27, -0.1, 2.0, 3.5], "r²SCAN+rVV10": [-0.21, 1.28, -0.2, 1.9, 3.4], "optB88-vdW": [-0.19, 1.35, -0.9, 1.3, 2.9], "RPBE": [-0.04, 1.44, -1.8, 0.6, 2.3], "bonds_at_the_saddle": "C–H 1.62 Å", "log10_prefactor": 13.2}, {"step": "CH2* → CH* + H*", "times": "2", "rev-vdW-DF2": [0.4, 1.18, 2.0, 3.9, 5.3], "r²SCAN+rVV10": [0.32, 1.28, 0.9, 3.1, 4.6], "optB88-vdW": [0.4, 1.22, 1.6, 3.6, 5.0], "RPBE": [0.58, 1.36, 0.1, 2.4, 4.0], "bonds_at_the_saddle": "C–H 1.75 Å", "log10_prefactor": 14.3}, {"step": "CH* → C* + H*", "times": "7/3", "rev-vdW-DF2": [0.66, 1.62, -3.1, -0.2, 1.7], "r²SCAN+rVV10": [0.78, 1.88, -5.8, -2.5, -0.2], "optB88-vdW": [0.62, 1.62, -3.0, -0.2, 1.8], "RPBE": [0.76, 1.75, -4.4, -1.4, 0.8], "bonds_at_the_saddle": "C–H 1.59 Å", "log10_prefactor": 14.0}, {"step": "2 CH* → C2H2*", "times": "1/3", "rev-vdW-DF2": [-0.13, 0.97, 2.0, 3.8, 5.0], "r²SCAN+rVV10": [-0.02, 1.27, -1.2, 1.1, 2.8], "optB88-vdW": [-0.02, 1.03, 1.3, 3.3, 4.6], "RPBE": [-0.18, 0.96, 2.1, 3.9, 5.1], "bonds_at_the_saddle": "C–C 2.19 Å", "log10_prefactor": 12.3}, {"step": "C2H2* → CHC* + H*", "times": "1/3", "rev-vdW-DF2": [0.8, 1.63, -2.1, 0.7, 2.7], "r²SCAN+rVV10": [0.99, 1.89, -4.8, -1.6, 0.7], "optB88-vdW": [0.78, 1.61, -1.8, 0.9, 2.8], "RPBE": [0.84, 1.67, -2.4, 0.4, 2.4], "bonds_at_the_saddle": "C–H 1.92 Å", "log10_prefactor": 15.1}, {"step": "CHC* → C2* + H*", "times": "4/3", "rev-vdW-DF2": [0.36, 0.9, 5.0, 6.5, 7.5], "r²SCAN+rVV10": [0.37, 0.98, 4.1, 5.8, 6.9], "optB88-vdW": [0.32, 0.86, 5.4, 6.8, 7.8], "RPBE": [0.36, 0.92, 4.8, 6.3, 7.4], "bonds_at_the_saddle": "C–H 1.86 Å", "log10_prefactor": 14.4}, {"step": "C2* + C* → CCC*", "times": "7/3", "rev-vdW-DF2": [-1.42, 0.76, 4.6, 6.0, 7.0], "r²SCAN+rVV10": [-1.54, 0.88, 3.4, 5.0, 6.1], "optB88-vdW": [-1.35, 0.77, 4.5, 5.9, 6.9], "RPBE": [-1.5, 0.77, 4.5, 5.9, 6.9], "bonds_at_the_saddle": "C–C 2.01 Å", "log10_prefactor": 12.7}, {"step": "2 H* → H2*", "times": "11/2", "note": "Its top is the highest of several saddles.", "rev-vdW-DF2": [0.5, 1.0, 2.9, 4.7, 6.0], "r²SCAN+rVV10": [0.6, 1.1, 1.8, 3.8, 5.2], "optB88-vdW": [0.48, 1.07, 2.1, 4.1, 5.5], "RPBE": [0.38, 1.03, 2.6, 4.5, 5.8], "bonds_at_the_saddle": "H–H 1.08 Å", "log10_prefactor": 13.5}, {"step": "H2* → H2(g)", "times": "11/2", "rev-vdW-DF2": [0.06, 0.06, 11.4, 11.4, 11.3], "r²SCAN+rVV10": [0.05, 0.05, 11.5, 11.4, 11.4], "optB88-vdW": [0.07, 0.07, 11.3, 11.3, 11.2], "RPBE": [-0.01, 0.0, 12.1, 11.9, 11.8], "log10_prefactor": 11.9}, {"step": "Zr* → Zr(s)", "reaction_energy_eV": {"rev-vdW-DF2": -0.55, "r²SCAN+rVV10": -0.43, "optB88-vdW": -0.56, "RPBE": -0.34}}, {"step": "2/3 Zr(s) + Al* → 1/3 Zr2Al3(s)", "times": "3/2", "reaction_energy_eV": {"rev-vdW-DF2": -0.89, "r²SCAN+rVV10": -1.02, "optB88-vdW": -0.87, "RPBE": -0.86}}, {"step": "1/3 Zr2Al3(s) + Al* → 2/3 ZrAl3(s)", "times": "3/2", "reaction_energy_eV": {"rev-vdW-DF2": -0.47, "r²SCAN+rVV10": -0.51, "optB88-vdW": -0.44, "RPBE": -0.42}}]}, {"dose": "Al(CH3CH(CH2)CH3)3", "sum": "4 Al(CH3CH(CH2)CH3)3(g) + 7/3 CCC* → 4 Al* + 4/3 CH3CH(CH3)CH3(g) + 32/3 CH3C(CH2)CH3(g) + 7/3 CH3CCH(g)", "steps": [{"step": "Al(CH3CH(CH2)CH3)3(g) → Al(CH3CH(CH2)CH3)* + 2 CH3CH(CH2)CH3*", "times": "4", "note": "No minimum was found for Al(CH3CH(CH2)CH3)3*, whose pieces stand for it.", "rev-vdW-DF2": [-1.81, 0.0, 4.8, 4.7, 4.7], "r²SCAN+rVV10": [-1.8, 0.0, 4.8, 4.7, 4.7], "optB88-vdW": [-1.82, 0.0, 4.8, 4.7, 4.7], "RPBE": [-0.52, 0.0, 4.8, 4.7, 4.2]}, {"step": "Al(CH3CH(CH2)CH3)* → Al* + CH3CH(CH2)CH3*", "times": "4", "rev-vdW-DF2": [0.05, 0.84, 3.9, 5.4, 6.5], "r²SCAN+rVV10": [0.07, 0.84, 3.9, 5.4, 6.5], "optB88-vdW": [0.05, 0.87, 3.5, 5.1, 6.2], "RPBE": [0.09, 0.85, 3.8, 5.3, 6.4], "bonds_at_the_saddle": "Al–C 2.17 Å", "log10_prefactor": 12.8}, {"step": "CH3CH(CH2)CH3* → CH3C(CH2)CH3* + H*", "times": "32/3", "rev-vdW-DF2": [0.12, 0.92, 4.3, 5.8, 6.8], "r²SCAN+rVV10": [0.18, 0.95, 4.0, 5.5, 6.6], "optB88-vdW": [0.1, 0.98, 3.6, 5.2, 6.3], "RPBE": [0.35, 1.18, 1.6, 3.5, 4.9], "bonds_at_the_saddle": "C–H 1.64 Å", "log10_prefactor": 13.8}, {"step": "CH3CH(CH2)CH3* + H* → CH3CH(CH3)CH3*", "times": "4/3", "rev-vdW-DF2": [-0.19, 1.22, -0.1, 2.2, 3.9], "r²SCAN+rVV10": [-0.19, 1.24, -0.3, 2.0, 3.7], "optB88-vdW": [-0.19, 1.27, -0.7, 1.7, 3.4], "RPBE": [-0.38, 1.18, 0.4, 2.6, 4.2], "bonds_at_the_saddle": "C–H 1.61 Å", "log10_prefactor": 12.9}, {"step": "CH3CH(CH3)CH3* → CH3CH(CH3)CH3(g)", "times": "4/3", "rev-vdW-DF2": [0.36, 0.36, 11.7, 12.2, 12.5], "r²SCAN+rVV10": [0.34, 0.34, 11.9, 12.3, 12.6], "optB88-vdW": [0.43, 0.43, 10.9, 11.5, 11.9], "RPBE": [-0.14, 0.0, 13.0, 13.1, 13.1], "log10_prefactor": 15.3}, {"step": "CH3C(CH2)CH3* → CH3C(CH2)CH3(g)", "times": "32/3", "rev-vdW-DF2": [0.89, 0.89, 8.5, 10.0, 11.1], "r²SCAN+rVV10": [0.87, 0.87, 8.6, 10.1, 11.2], "optB88-vdW": [0.96, 0.96, 7.7, 9.4, 10.6], "RPBE": [0.07, 0.07, 13.0, 13.1, 13.1], "log10_prefactor": 17.8}, {"step": "CCC* + H* → CHCC*", "times": "7/3", "rev-vdW-DF2": [0.24, 1.32, -0.6, 1.9, 3.6], "r²SCAN+rVV10": [0.3, 1.43, -1.7, 0.9, 2.8], "optB88-vdW": [0.27, 1.35, -0.9, 1.6, 3.4], "RPBE": [0.13, 1.33, -0.7, 1.8, 3.5], "bonds_at_the_saddle": "C–H 1.70 Å", "log10_prefactor": 13.5}, {"step": "CHCC* + H* → CH2CC*", "times": "7/3", "rev-vdW-DF2": [-0.05, 1.24, 0.5, 2.8, 4.4], "r²SCAN+rVV10": [-0.01, 1.29, -0.1, 2.3, 3.9], "optB88-vdW": [-0.01, 1.3, -0.2, 2.2, 3.8], "RPBE": [-0.11, 1.21, 0.7, 3.0, 4.5], "bonds_at_the_saddle": "C–H 1.65 Å", "log10_prefactor": 13.6}, {"step": "CH2CC* + H* → CH3CC*", "times": "7/3", "rev-vdW-DF2": [-0.1, 0.99, 2.3, 4.1, 5.4], "r²SCAN+rVV10": [-0.08, 1.05, 1.6, 3.6, 5.0], "optB88-vdW": [-0.12, 1.03, 1.8, 3.8, 5.1], "RPBE": [-0.12, 1.01, 2.1, 4.0, 5.3], "bonds_at_the_saddle": "C–H 1.64 Å", "log10_prefactor": 12.9}, {"step": "CH3CC* + H* → CH3CCH*", "times": "7/3", "rev-vdW-DF2": [-0.77, 0.96, 3.0, 4.8, 6.0], "r²SCAN+rVV10": [-0.97, 0.97, 2.9, 4.7, 6.0], "optB88-vdW": [-0.72, 1.0, 2.7, 4.5, 5.8], "RPBE": [-0.81, 0.92, 3.5, 5.2, 6.4], "bonds_at_the_saddle": "C–H 1.58 Å", "log10_prefactor": 13.2}, {"step": "CH3CCH* → CH3CCH(g)", "times": "7/3", "rev-vdW-DF2": [2.37, 2.37, -7.3, -3.0, 0.0], "r²SCAN+rVV10": [2.59, 2.59, -9.7, -5.0, -1.7], "optB88-vdW": [2.33, 2.33, -6.9, -2.7, 0.3], "RPBE": [1.5, 1.5, 2.0, 4.6, 6.5], "log10_prefactor": 17.8}]}]}, "competing_reactions": {"fastest_steps_of_each_reactant_and_ligand": {"Zr(CH3)2Cp2*": [{"step": "Zr(CH3)2Cp2* → Zr(CH3)2Cp2(g)", "rev-vdW-DF2": [0.76, 0.76, 11.0, 12.2, 13.0], "r²SCAN+rVV10": [0.85, 0.85, 9.9, 11.3, 12.3], "optB88-vdW": [0.83, 0.83, 10.2, 11.5, 12.4], "RPBE": [-0.2, 0.0, 13.0, 13.1, 13.1], "log10_prefactor": 18.8}, {"step": "Zr(CH3)2Cp2* → Zr(CH3)Cp2* + CH3*", "values": "as above"}, {"step": "Zr(CH3)2Cp2* → Zr(cyclo[CCHCHCHCH])(CH3)2(Cp)* + H*", "rev-vdW-DF2": [-0.36, 0.75, 6.2, 7.3, 8.1], "r²SCAN+rVV10": [-0.34, 0.85, 5.2, 6.5, 7.4], "optB88-vdW": [-0.39, 0.8, 5.7, 6.9, 7.7], "RPBE": [-0.06, 1.13, 2.2, 4.0, 5.3], "bonds_at_the_saddle": "C–H 1.42 Å", "log10_prefactor": 13.9}], "CH3*": [{"step": "CH3* → CH2* + H*", "values": "as above"}, {"step": "CH3* → CH3(g)", "rev-vdW-DF2": [2.19, 2.19, -6.6, -2.8, -0.2], "r²SCAN+rVV10": [2.03, 2.03, -5.0, -1.5, 1.0], "optB88-vdW": [2.19, 2.19, -6.7, -2.8, -0.2], "RPBE": [1.84, 1.84, -3.0, 0.2, 2.4], "log10_prefactor": 16.4}], "(Cp)*": [{"step": "(Cp)* → cyclo[CCHCHCHCH]* + H*", "rev-vdW-DF2": [0.28, 1.22, 1.5, 3.5, 4.9], "r²SCAN+rVV10": [0.3, 1.29, 0.8, 2.9, 4.4], "optB88-vdW": [0.25, 1.32, 0.5, 2.7, 4.2], "RPBE": [0.3, 1.41, -0.5, 1.8, 3.4], "bonds_at_the_saddle": "C–H 1.67 Å", "log10_prefactor": 14.2}], "CH3CH(CH2)CH3*": [{"step": "CH3CH(CH2)CH3* → CH3C(CH2)CH3* + H*", "values": "as above"}]}, "the_precursor_alone": {"about": "One dose and purge of the precursor on the clean face at 400 °C, in rev-vdW-DF2's simulation.", "gases_given_off_less_taken_up_per_nm2": {"H2(g)": 3.7, "Zr(CH3)2Cp2(g)": -0.82}, "left_on_each_nm2": {"C*": 0.93, "Zr(cyclo[CCHCHCHCH])*": 0.5, "C2*": 0.43, "cyclo[CCCHCHCH]*": 0.4, "CCHCHCC*": 0.37, "Zr(Cp)*": 0.32}, "one_of_its_routes": "Zr(CH3)2Cp2(g) → Zr(Cp)* + cyclo[CCCHCHCH]* + 4 H2(g) + 2 C*", "steps": [{"step": "Zr(CH3)2Cp2(g) → Zr(CH3)2Cp2*", "values": "as above"}, {"step": "Zr(CH3)2Cp2* → Zr(CH3)Cp2* + CH3*", "values": "as above"}, {"step": "Zr(CH3)Cp2* → ZrCp2* + CH3*", "values": "as above"}, {"step": "ZrCp2* → Zr(Cp)* + (Cp)*", "values": "as above"}, {"step": "(Cp)* → cyclo[CCHCHCHCH]* + H*", "values": "as above"}, {"step": "cyclo[CCHCHCHCH]* → cyclo[CCCHCHCH]* + H*", "values": "as above"}, {"step": "CH3* → CH2* + H*", "times": "2", "values": "as above"}, {"step": "CH2* → CH* + H*", "times": "2", "values": "as above"}, {"step": "CH* → C* + H*", "times": "2", "values": "as above"}, {"step": "2 H* → H2*", "times": "4", "values": "as above"}, {"step": "H2* → H2(g)", "times": "4", "values": "as above"}]}, "by_thermodynamics": {"about": "Each reactant's most favourable overall reaction by itself or with the film, whatever its rate, among the calculated solids and this network's gases, by rev-vdW-DF2's free energy at 300 °C.", "Zr(CH3)2Cp2": {"reaction": "44/13 ZrAl3(s) + Zr(CH3)2Cp2(g) → 33/13 Al4C3(s) + 57/13 ZrC(s) + 8 H2(g)", "electronic energy, and free energy at 200, 300 and 400 °C with each gas at 1 bar, in eV": {"rev-vdW-DF2": [-3.85, -8.98, -9.66, -10.37], "r²SCAN+rVV10": [-4.11, -9.24, -9.92, -10.63], "optB88-vdW": [-5.34, -10.47, -11.15, -11.86], "RPBE": [0.51, -4.62, -5.3, -6.01]}, "agreement": "The functionals agree on the sign at 300 °C, where they differ by up to 5.85 eV, or 65% of its mean size."}, "Al(CH3CH(CH2)CH3)3": {"reaction": "45/13 ZrAl3(s) + Al(CH3CH(CH2)CH3)3(g) → 37/13 Al4C3(s) + 45/13 ZrC(s) + 27/2 H2(g)", "electronic energy, and free energy at 200, 300 and 400 °C with each gas at 1 bar, in eV": {"rev-vdW-DF2": [0.77, -8.76, -10.1, -11.49], "r²SCAN+rVV10": [0.85, -8.68, -10.02, -11.41], "optB88-vdW": [-0.81, -10.34, -11.68, -13.07], "RPBE": [4.98, -4.55, -5.89, -7.28]}, "agreement": "The functionals agree on the sign at 300 °C, where they differ by up to 5.79 eV, or 61% of its mean size."}}, "decomposition_in_the_gas": {"method": "Single points in Gaussian bases in our DFT code, on PBE0-D3(BJ) structures, for the single steps that a search with the learned potential OrbMol-v2 found likeliest. Saddles have transition-state theory's rates, and bonds that break without one a ceiling, from rejoining at every collision. The rates are for 10 Pa of the vapour in 100 Pa of N2, and are forward ones alone, so less is lost where the products rejoin. Surfaces, chains and routes of several steps aren't counted, and can be far faster. Against 5 measured rates of silanes' and aluminium alkyls' eliminations at high pressure, the rates were off by a mean factor of 18.1 in ωB97M-V, 19.8 in PBE0-D3(BJ) and 86.0 in r²SCAN-D4. As free-energy barriers, in ωB97M-V, 8 differences between them of over 0.2 eV (0.68 on average) were 29% off, and 100% had the right sign. So ωB97M-V missed our pass mark (tenfold, with differences under 50% off and 85% right in sign). No transition metal's rate was checked, nor the slowing at low pressure. These rates aren't in the simulation.", "Zr(CH3)2Cp2": {"fastest_at_400_°C": "Zr(CH3)2Cp2 → Zr(CH2)Cp2 + CH4", "doubts": ["Some of these results are doubtful; see the notes after them."], "log10 of the calculated channels' forward rate per second at 200, 300 and 400 °C": {"ωB97M-V": [-6.9, -3.5, -1.0], "PBE0-D3(BJ)": [-4.8, -1.8, 0.4], "r²SCAN-D4": [-4.4, -1.5, 0.7], "ωB97M(2)": [-5.5, -2.4, -0.2]}, "notes_on_the_results": {"doubts": ["The total lacks Zr(CH3)2Cp2 → ZrCp2 + C2H6, which has no rate but may be faster."]}}, "Al(CH3CH(CH2)CH3)3": {"fastest_at_400_°C": "Al(CH3CH(CH2)CH3)3 → AlH(CH3CH(CH2)CH3)2 + CH3C(CH2)CH3", "doubts": ["Some of these results are doubtful; see the notes after them."], "log10 of the calculated channels' forward rate per second at 200, 300 and 400 °C": {"ωB97M-V": [1.4, 3.6, 5.1], "PBE0-D3(BJ)": [2.2, 4.3, 5.7], "r²SCAN-D4": [3.6, 5.4, 6.4], "ωB97M(2)": [1.1, 3.3, 4.9], "CCSD(T)": [1.1, 3.3, 4.9]}, "notes_on_the_results": {"doubts": ["This molecule is one of the check's. At 140 °C and high pressure, ωB97M-V's rate for single molecules is 280 times too fast."]}}}}, "simulated_growth": {"about": "Simulated every 25 °C. Growth is the metal's atoms a nm² in the last cycle, and counts from 0.15. It's unlimited, as in chemical vapour deposition, if it's over 30 or if a dose of the precursor by itself still deposits over a quarter as much after 200 to 1,900 s of it, on the shared steps, which lack any traps or routes that this cycle's add. That deposit may then still be changing, by tenfold or more. What one reactant deposits otherwise is named at about that share, and etching is a net loss of the metal. Such rates assume an endless supply of gas. Self-limited growth needn't be saturated, since the cycle may clear the residues that stop a reactant by itself. A window is where growth is self-limited, the metal's share of the deposit is within 9 at.% of the film's, the precursor doesn't go on depositing with its residues, and no foreign solid is named. One is named only if it's favoured at the end of every dose (in unlimited growth, of the precursor's), among the elements and the incomplete set of compounds, nearly all binary, that were calculated. The face also has to hold over one atom a nm² of each of its foreign elements, even if only in whole ligands, so a solid may be favoured within a window too. Of several, the one that gains most for each of its atoms is named, though another may be more stable. All four functionals put every checked deposition from a halide, a carbonyl or RuO4 too far uphill, by about half of its enthalpy's mean size, so a lack of growth, or etching, may be false even where they agree.", "doubt": "The precursor's carbon has no sink in the model's main runs, so any that stays shuts the face, and limits the growth by assumption. A lack of deposition by the precursor alone, or a window's upper end, is therefore no sign that it's stable. In the other limit, if its carbon can also become graphite with no barrier, which may be too easy, the precursor alone first goes on depositing at 500 °C in rev-vdW-DF2. Only bare C atoms and chains become graphite, so any other fragments can jam the face, and delay that by over 100 K.", "rev-vdW-DF2": {"outcomes": {"50 °C": "the cycles deposit an excess of the co-reactant's metal; the co-reactant by itself, from the clean face, goes on depositing its own metal", "75 to 150 °C": "the cycles deposit an excess of the co-reactant's metal, with solid Al4C3 favoured; the co-reactant by itself, from the clean face, goes on depositing its own metal", "175 °C": "the cycles deposit an excess of the co-reactant's metal, with solid C favoured; the co-reactant by itself, from the clean face, goes on depositing its own metal", "200 to 275 °C": "the cycles deposit an excess of the co-reactant's metal, with solid Al4C3 favoured; the co-reactant by itself, from the clean face, goes on depositing its own metal", "300 to 425 °C": "the cycles deposit an excess of the co-reactant's metal; the co-reactant by itself, from the clean face, goes on depositing its own metal", "450 °C": "the cycles deposit an excess of the co-reactant's metal, with solid Al4C3 favoured; the co-reactant by itself, from the clean face, goes on depositing its own metal", "475 to 550 °C": "the cycles deposit an excess of the co-reactant's metal, off the film's composition, with solid Al4C3 favoured; the co-reactant by itself, from the clean face, goes on depositing its own metal", "575 to 650 °C": "the cycles deposit an excess of the co-reactant's metal, off the film's composition; the co-reactant by itself, from the clean face, goes on depositing its own metal"}, "°C": [100, 150, 200, 250, 300, 350, 400], "Zr in a cycle": [0, 0, 0, 0, 0, 0, 0], "Al in a cycle": [97, 1900, 20000, 130000, 540000, 1500000, 4500000], "Zr from the precursor alone, with no sink for its carbon": [0, 0, 0, 0, 0, 0, 0], "Zr from the precursor alone, if its residues can form solids, and its carbon graphite, with no barrier": [0, 0, 0, 0, 0, 0, 0], "atoms from Al(CH3CH(CH2)CH3)3 alone, in one dose after a long exposure of the clean face": [280, 6300, 72000, 530000, 2800000, 7500000, 7200000], "still_changing_in_the_last_cycle": "125 and 275 to 375 °C", "C left in broken ligands by its first dose": [1.0, 3.5, 5.2, 5.2, 5.5, 6.9, 8.2]}, "r²SCAN+rVV10": {"outcomes": {"50 °C": "no growth of ZrAl3; the co-reactant by itself, from the clean face, goes on depositing its own metal", "75 °C": "the cycles deposit an excess of the co-reactant's metal; the co-reactant by itself, from the clean face, goes on depositing its own metal", "100 to 300 °C": "the cycles deposit an excess of the co-reactant's metal, with solid Al4C3 favoured; the co-reactant by itself, from the clean face, goes on depositing its own metal", "325 to 525 °C": "the cycles deposit an excess of the co-reactant's metal; the co-reactant by itself, from the clean face, goes on depositing its own metal", "550 to 625 °C": "the cycles deposit an excess of the co-reactant's metal, off the film's composition, with solid Al4C3 favoured; the co-reactant by itself, from the clean face, goes on depositing its own metal", "650 °C": "the cycles deposit an excess of the co-reactant's metal, off the film's composition; the co-reactant by itself, from the clean face, goes on depositing its own metal"}, "°C": [100, 150, 200, 250, 300, 350, 400], "Zr in a cycle": [0, 0, 0, 0, 0, 0, 0], "Al in a cycle": [14, 350, 3800, 23000, 110000, 320000, 710000], "Zr from the precursor alone, with no sink for its carbon": [0, 0, 0, 0, 0, 0, 0], "Zr from the precursor alone, if its residues can form solids, and its carbon graphite, with no barrier": [0, 0, 0, 0, 0, 0, 0], "atoms from Al(CH3CH(CH2)CH3)3 alone, in one dose after a long exposure of the clean face": [55, 1500, 21000, 180000, 1100000, 4700000, 7200000], "still_changing_in_the_last_cycle": "150 and 225 to 450 °C", "C left in broken ligands by its first dose": [0.16, 4.3, 5.9, 6.2, 6.3, 6.7, 7.4], "at_50_°C_where_the_cycles_give_no_growth": {"left_on_each_nm2": {"H*": 6.0, "Al*": 3.4, "Al(CH3CH(CH2)CH3)*": 3.0, "Zr(Cp)*": 2.1}}}, "optB88-vdW": {"outcomes": {"50 °C": "no growth of ZrAl3; the co-reactant by itself, from the clean face, goes on depositing its own metal", "75 to 450 °C": "the cycles deposit an excess of the co-reactant's metal, with solid Al4C3 favoured; the co-reactant by itself, from the clean face, goes on depositing its own metal", "475 to 550 °C": "the cycles deposit an excess of the co-reactant's metal, off the film's composition, with solid Al4C3 favoured; the co-reactant by itself, from the clean face, goes on depositing its own metal", "575 to 650 °C": "the cycles deposit an excess of the co-reactant's metal, off the film's composition; the co-reactant by itself, from the clean face, goes on depositing its own metal"}, "°C": [100, 150, 200, 250, 300, 350, 400], "Zr in a cycle": [0, 0, 0, 0, 0, 0, 0], "Al in a cycle": [8.4, 210, 3000, 20000, 89000, 280000, 1200000], "Zr from the precursor alone, with no sink for its carbon": [0, 0, 0, 0, 0, 0, 0], "Zr from the precursor alone, if its residues can form solids, and its carbon graphite, with no barrier": [0, 0, 0, 0, 0, 0, 0], "atoms from Al(CH3CH(CH2)CH3)3 alone, in one dose after a long exposure of the clean face": [42, 1100, 15000, 120000, 720000, 3200000, 7200000], "still_changing_in_the_last_cycle": "50, 125 to 175 and 225 to 375 °C", "C left in broken ligands by its first dose": [0.1, 2.2, 5.0, 6.0, 6.3, 6.7, 8.0], "at_50_°C_where_the_cycles_give_no_growth": {"left_on_each_nm2": {"Al*": 13, "H*": 4.4, "Al(CH3CH(CH2)CH3)*": 3.1, "Zr(Cp)*": 1.9}}}, "RPBE": {"outcomes": {"50 to 125 °C": "no growth of ZrAl3", "150 to 175 °C": "no growth of ZrAl3; the co-reactant by itself, from the clean face, goes on depositing its own metal", "200 to 650 °C": "the cycles deposit an excess of the co-reactant's metal; the co-reactant by itself, from the clean face, goes on depositing its own metal"}, "°C": [100, 150, 200, 250, 300, 350, 400], "Zr in a cycle": [0, 0, 0, 0, 0, 0, 0], "Al in a cycle": [0, 0.21, 2.8, 23, 140, 600, 2200], "Zr from the precursor alone, with no sink for its carbon": [0, 0, 0, 0, 0, 0, 0], "Zr from the precursor alone, if its residues can form solids, and its carbon graphite, with no barrier": [0, 0, 0, 0, 0, 0, 0], "atoms from Al(CH3CH(CH2)CH3)3 alone, in one dose after a long exposure of the clean face": [0, 0.21, 2.8, 23, 140, 600, 2200], "C left in broken ligands by its first dose": [0, 0, 0, 0, 0, 0, 0], "at_175_°C_where_the_cycles_give_no_growth": {"left_on_each_nm2": {"Al*": 12}}}, "rev-vdW-DF2, if every adsorbate crowds every other": {"50 °C": "the cycles deposit an excess of the co-reactant's metal; the co-reactant by itself, from the clean face, goes on depositing its own metal", "75 to 275 °C": "the cycles deposit an excess of the co-reactant's metal, with solid Al4C3 favoured; the co-reactant by itself, from the clean face, goes on depositing its own metal", "300 to 650 °C": "the cycles deposit an excess of the co-reactant's metal; the co-reactant by itself, from the clean face, goes on depositing its own metal"}}, "one_simulated_cycle": {"about": "Cycle 100 of rev-vdW-DF2's simulation at 400 °C, on each nm². Only the largest amounts are given.", "doses": [{"dose": "Zr(CH3)2Cp2", "gases_given_off_less_taken_up": {"H2(g)": 0.14}, "left_after_its_purge": {"Al*": 10, "Zr(cyclo[CCHCHCHCH])*": 1.7, "Zr(Cp)*": 0.56}, "change_in_solids": {"Al(s)": 0.054}}, {"dose": "Al(CH3CH(CH2)CH3)3", "gases_given_off_less_taken_up": {"CH3C(CH2)CH3(g)": 14000000, "H2(g)": 6800000, "Al(CH3CH(CH2)CH3)3(g)": -4500000, "CH3CH(CH3)CH3(g)": 4000, "CH3CCH(g)": 0.0072, "Al(CH3CH(CH2)CH3)2(CH3)(g)": 0.0056, "CH3CHCH2(g)": 0.0053}, "left_after_its_purge": {"Al*": 10, "Zr(cyclo[CCHCHCHCH])*": 1.4, "Zr(Cp)*": 0.79}, "change_in_solids": {"Al(s)": 4500000}}]}, "simulated_window_up_to_400_°C": {"rev-vdW-DF2": "none", "r²SCAN+rVV10": "none", "optB88-vdW": "none", "RPBE": "none", "agreement": "No functional has one.", "rev-vdW-DF2, if every adsorbate crowds every other": "none"}}